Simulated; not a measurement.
{"formula": "Ba2CuZnO2Se2", "space_group": "P3m1", "property": "plasma frequency and Fermi velocity", "method": {"name": "r²SCAN", "program": "The DFT code and BoltzTraP2 26.3.1", "known_error": "In our tests on 28 metals, its plasma frequencies missed the measured ones by 13% in the median and were mostly too high, most of all in the magnets Fe and FeSn, at 1.7 and 2.6 times the measured."}, "notes": ["BoltzTraP2 interpolated the bands from 362 irreducible k-points. The sums over the Fermi surface are at 300 K, without spin–orbit coupling. The plasma frequency is Drude's, unscreened. All electrons are taken to have one mean free path λ, which isn't calculated. Correlations that make electrons heavier are left out.", "These are the figures of the magnetic order that is given, and can change much with that order.", "The remaining notes are on the crystal's structure and ground state.", "r²SCAN binds monovalent Cu in oxides too weakly against divalent Cu and the metal, by about 0.1 eV for each Cu atom in our test against measurement. So it makes Cu₂O unstable against CuO and Cu, though the real one is stable.", "r²SCAN can give a metal moments that are too large, or that the real one lacks, and can choose the wrong order."], "caution": "Some of these results are doubtful; see the notes after them.", "values": {"plasma_frequency_eV": 1.56, "rms_fermi_velocity_1e5_m_per_s": 2.36, "resistivity_times_mean_free_path_1e-16_ohm_m2": 52.3, "lowest_plasma_frequency_eV": 0.13, "highest_plasma_frequency_eV": 1.9, "resistivity_times_mean_free_path_along_best_axis_1e-16_ohm_m2": 35.1, "resistivity_times_mean_free_path_along_worst_axis_1e-16_ohm_m2": null, "spin_polarisation_of_current_percent": -58}, "structure": {"cell": {"a": 4.144, "c": 12.149}, "sites": [["Ba", "1a", 0, 0, 0], ["Ba", "1b", "1/3", "2/3", 0.4928], ["Cu", "1c", "2/3", "1/3", 0.2219], ["Zn", "1c", "2/3", "1/3", 0.7163], ["O", "1c", "2/3", "1/3", 0.0667], ["O", "1c", "2/3", "1/3", 0.5608], ["Se", "1a", 0, 0, 0.2803], ["Se", "1b", "1/3", "2/3", 0.788]], "relaxed_in": "r²SCAN", "starting_structure": "a calculated one from the Open Quantum Materials Database"}, "ground_state": {"method": "r²SCAN", "program": "dft", "energy_above_hull_meV_per_atom": 95, "magnetic_order": "ferromagnetic", "kind_of_order_is_decided_in_this_method": false}, "notes_on_the_results": {"notes": ["The plasma frequency is 1.90 eV in the ab plane and 0.13 along c, with a root mean square of 1.56.", "The resistivity times λ is 35.1 × 10⁻¹⁶ Ω m² in the ab plane and 3600 along c, with a harmonic mean of 52.3. A product of over 999 isn't given as a value, since it is only rough, and the k-mesh's noise can make it far too low.", "The mean plasma frequency is 0.72 eV for the majority spin and 1.38 eV for the minority spin, which add in squares. In these sums the two spins have 0.07 and 0.31 states per eV and atom, with root-mean-square velocities of 2.52 and 2.32 × 10⁵ m/s. With one relaxation time, the current's spin polarisation is 58%, in favour of the minority spin.", "A plasma frequency under 0.2 eV may be mostly the k-mesh's noise.", "The remaining notes are on the crystal's structure and ground state.", "The magnetic order is undecided, since the lowest states are too close to rank with confidence."]}, "run_times": {"this_property": ["r²SCAN single point with band energies, 5 runs (8 atoms, 576 k-points, spin-polarised): from 30 s (bands at 58 k-points) to 56 s (bands at 152 k-points) on 16 vCPUs (AMD EPYC), summing to 3.7 min.", "BoltzTraP2, band interpolation and Boltzmann transport, 3 runs (8 atoms, 6 bands): from 3 s (58 irreducible k-points) to 3 s (362 irreducible k-points) on 4 vCPUs (Intel Xeon), summing to 9 s.", "Together these used 60 vCPU-minutes."]}}